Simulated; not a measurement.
{"formula": "LiH", "space_group": "Fm-3m", "property": "an insulator's quasiparticle gap, as photoemission measures it", "method": {"name": "G₀W₀, starting from the crystal as relaxed in r²SCAN", "program": "dft", "settings": {"start": "PBE"}, "as_run": ["G₀W₀ from PBE, by the DFT code, on the structure that r²SCAN relaxed in the DFT code, with the screening's full dependence on frequency and without spin–orbit coupling or phonons."], "by_quantity": ["band gap, least direct gap: G₀W₀ from PBE"], "in_general": "One step of many-body perturbation theory corrects a starting functional's band edges for screened exchange and correlation. Excitons, phonons and spin–orbit coupling, which usually lower absorption edges, are left out. Started from r²SCAN it averaged 0.1 eV above 24 simple solids' measured gaps, and started from HSE06 0.3, scattering by 0.2. From r²SCAN, shallow filled d levels left gaps too narrow, by 1.4 eV in CuCl and 0.5 in ZnO, probably partly because our basis is incomplete. The DFT code calculates the quasiparticle levels. Our own scripts extrapolate them in plane waves and k-points, interpolate the corrections onto the crystal's denser bands, and for heavy atoms may estimate spin–orbit coupling from its effect in r²SCAN.", "caveats": ["One step of GW depends on its start. From PBE it usually leaves gaps too narrow, most with shallow filled d levels, or where it more than doubles PBE's gap."]}, "notes": ["G₀W₀ from PBE, by the DFT code, on the structure that r²SCAN relaxed in the DFT code, with the screening's full dependence on frequency and without spin–orbit coupling or phonons."], "values": {"band_gap_by_G₀W₀_from_PBE_in_eV": 5.01, "least_direct_gap_by_G₀W₀_from_PBE_in_eV": 5.01, "excess_of_the_least_direct_gap_over_the_band_gap_by_G₀W₀_from_PBE_in_eV": 0}, "structure": {"cell": {"a": 4.006}, "sites": [["Li", "4a", 0, 0, 0], ["H", "4b", 0.5, 0.5, 0.5]], "relaxed_in": "r²SCAN", "starting_structure": "a measured one, of the deuterated compound, from the Crystallography Open Database"}, "notes_on_the_results": {"notes": ["Band gap by G₀W₀: 5.01 eV, direct, at X.", "In PBE, G₀W₀'s two edge states lie 2.99 eV apart. With bare exact exchange in place of PBE's exchange and correlation they would lie 10.1 eV apart, so screening takes back 5.0 eV. The quasiparticles' weights Z are 0.77 at the top and 0.80 at the bottom.", "Convergence: 2197 k-points, with the screening and the empty bands cut off at 100 eV, give an unconverged 4.77 eV. Extrapolating the mesh, from 1024 and 2197 points, changes that by −0.01 eV. Extrapolating the basis, by runs with harder PAW files and cutoffs of up to 600 eV on a coarser mesh, changes it by +0.25 eV. The numerical error is about ±0.08 eV, mostly from carrying the basis's effect from the coarser mesh to the edge states."], "on_the_method": {"caveats": ["The numerical error is about ±0.08 eV, mostly from carrying the basis's effect from the coarser mesh to the edge states."], "uncertainty_of_the_calculation": {"band gap": "0.08 eV"}}}, "run_times": {"this_calculation": ["G₀W₀@PBE quasiparticle energies with their ground state, 7 runs (2 atoms): from 1 s (3×3×3 k-mesh, 39 bands, 100 eV screening cutoff) to 39 s (1,024 k-points, 39 bands, 100 eV screening cutoff) on 4 vCPUs (AMD EPYC), summing to 62 s.", "G₀W₀@PBE quasiparticle energies with their ground state (2 atoms, 13×13×13 k-mesh, 39 bands, 100 eV screening cutoff): 2.9 min on 16 vCPUs (AMD EPYC).", "r²SCAN single point with band energies (2 atoms, 8×8×8 k-mesh, bands at 126 k-points): 1 s on 4 vCPUs (Intel Xeon).", "Together these used 50 vCPU-minutes."]}}